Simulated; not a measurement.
{"subject": "Segregation of S in place of Si to the metastable form of the coincidence interface of Si-terminated NiSi2(111) with N-terminated TiN(111)", "series": ["Guests in place of Si at the metastable form of the coincidence interface of Si-terminated NiSi2(111) with N-terminated TiN(111), in which the guest changes", "S in place of Si at the interfaces of NiSi2 (fluorite), in which the other material or the faces that meet changes"], "method": "Plane-wave PAW r²SCAN, at a cutoff of 510 eV, with no spin–orbit coupling, zero-point energy or entropy. The periodic cell has 192 sites and one guest for every 0.88 nm² of the interface, 10.1 Å from its images. Its size is fixed, and its second interface, whose atoms are held, is 16.1 Å away across the NiSi2. The learned potential PET-MAD proposed forms at the interface from 85 starts. r²SCAN relaxed 7 of those forms, mostly the likeliest to be lowest. The perfect crystal, in a cell of 96 sites, was searched likewise. Throughout, the perfect crystal included, the guest replaces one Si atom. It may prefer another sort of site, which isn't compared here. A guest beside a vacancy wasn't tried, and a large one may lie lower there. Nor was it tried on the sites of the TiN or inside that, where it may lie lower. Relaxations ran to 0.015 eV/Å, looser than the program's default, on 4 k-points with a Gaussian smearing of 0.25 eV. Each energy is a single point on 27 k-points, at a smearing of 0.15 eV, with a search for lower electronic states, extrapolated to no smearing. In those the program solves a few k-points and interpolates to the rest, which isn't its default, and the search's trials take a coarser mesh. The other cells' meshes are about as dense. The other methods are such single points on r²SCAN's lowest structures, scaled to their own volume of NiSi2: PBEsol (480 eV, lengths × 1.0007) and RPBE (480 eV, lengths × 1.0174). Neighbours are an element's atoms up to 1.25 times as far as its nearest. A segregation energy is a form's energy less that of the guest's lowest form in the perfect crystal, so a negative one means that the interface binds it. Whether the guest would dissolve or precipitate isn't tested.", "known_errors": "In our tests on 6 cases at interfaces, twice the area moved the lowest segregation energy by 0.04 eV on average (8% of the mean size, and at most 0.11 eV), and the change in the work of separation by 0.07 eV on average (8% of the mean size, and at most 0.18 eV). Harder searches on other potentials found a form over 0.05 eV lower, in the bulk or at the interface, in none of 20 random cases, and on the faces in 4 of 20. None of those tests had a compound wire or SiO2. ", "lab_check": "Too few measurements could be compared to pass or fail our segregation energies at interfaces. Against the only one, a loosely measured enthalpy at Al's interface with Al₂O₃, r²SCAN bound the guest too weakly, by 57% of the measured size.", "clean_interface": {"method": "r²SCAN", "surface_cells_of_wire_and_partner": [7, 12], "angle_between_their_shortest_lattice_vectors_deg": 10.9, "wire_strain_percent": 0, "partner_principal_strains_percent": [-2.8, -2.8], "wire_thickness_A": 16.1, "partner_thickness_A": 8.8, "wire_atoms_in_a_full_layer": 21, "wire_atoms_added_at_the_interface": 3, "wires_outer_layers": [{"atoms": 4, "spacing_from_the_partners_first_layer_A": 0.84}, {"atoms": 20, "spacing_from_the_partners_first_layer_A": 2.89}], "pairs_across_the_interface": {"Ni-N": {"shortest_A": 2.85}, "Ni-Ti": {"shortest_A": 3.93}, "Si-N": {"shortest_A": 1.74, "within_2.18_A": {"pairs_per_nm2": 18.2, "mean_A": 1.81}}, "Si-Ti": {"shortest_A": 2.69, "within_3.25_A": {"pairs_per_nm2": 15.9, "mean_A": 2.83}}}, "a_layer_of_the_wire": "It has 3 planes, over which its values are means. The outermost plane is 1.34 Å from the partner's first layer.", "parted_face": "The faces keep the interface's own arrangement or number of atoms, so they aren't both perfect.", "work_of_adhesion_against_a_perfect_face_J_m2": 2.2, "work_of_parting_one_layer_within_the_wire_J_m2": 2.13, "found_by": "learned potentials' searches over translations and the number of the wire's formula units, with the lowest forms relaxed in r²SCAN. The orientation and termination were chosen, and the interface was kept sharp."}, "doubts": ["Some of these results are doubtful; see the notes after them."], "in_the_perfect_crystal": [{"form": "in place of Si", "r²SCAN": {"site_without_the_guest": {"neighbours": "4 Ni at a mean 2.33 Å and 6 Si at a mean 2.69 Å", "Voronoi_volume_A3": 14.0}, "guest_to_neighbours_A": {"Ni": [2.35, 2.35, 2.36, 2.36], "Si": [2.76, 2.77, 2.77, 2.77, 2.77, 2.78]}, "guest_Voronoi_volume_A3": 14.9, "largest_move_of_the_host_A": 0.08, "guest_Bader_charge_e": -0.58}}], "at_the_interface": [{"form": "in place of Si, 1.9 Å from the plane", "such_places_per_nm2": 1.14, "r²SCAN": {"site_without_the_guest": {"neighbours": "3 Ni at a mean 2.24 Å, 5 Si at a mean 2.52 Å and 3 N at a mean 3.13 Å", "Voronoi_volume_A3": 13.4}, "guest_to_neighbours_A": {"Ni": [2.2, 2.24, 2.29], "Si": [2.39, 2.45, 2.63, 2.7, 2.75], "N": [2.95, 3.06, 3.19]}, "guest_Voronoi_volume_A3": 13.8, "largest_move_of_the_host_A": 0.16, "guest_Bader_charge_e": -0.85, "segregation_energy_eV": -1.27}}, {"form": "in place of Si, 2.0 Å from the plane", "such_places_per_nm2": 1.14, "r²SCAN": {"site_without_the_guest": {"neighbours": "5 Ni at a mean 2.34 Å and 5 Si at a mean 2.82 Å", "Voronoi_volume_A3": 13.7}, "guest_off_that_site_A": 1.19, "guest_to_neighbours_A": {"Si": [2.08], "Ni": [2.18, 2.22, 2.23]}, "guest_Voronoi_volume_A3": 15.3, "largest_move_of_the_host_A": 0.63, "guest_Bader_charge_e": -1.09, "segregation_energy_eV": -1.03}}, {"form": "in place of Si, 1.8 Å from the plane", "such_places_per_nm2": 1.14, "r²SCAN": {"site_without_the_guest": {"neighbours": "5 Ni at a mean 2.36 Å and 5 Si at a mean 2.73 Å", "Voronoi_volume_A3": 13.5}, "guest_off_that_site_A": 1.16, "guest_to_neighbours_A": {"Si": [2.17], "Ni": [2.18, 2.19, 2.29], "N": [2.94, 3.16, 3.17]}, "guest_Voronoi_volume_A3": 14.4, "largest_move_of_the_host_A": 0.38, "guest_Bader_charge_e": -1.01, "segregation_energy_eV": -0.93}}, {"form": "in place of Si, 2.1 Å from the plane", "such_places_per_nm2": 1.14, "r²SCAN": {"site_without_the_guest": {"neighbours": "4 Ni at a mean 2.30 Å and 5 Si at a mean 2.69 Å", "Voronoi_volume_A3": 14.3}, "guest_off_that_site_A": 0.83, "guest_to_neighbours_A": {"Ni": [2.2, 2.2, 2.22], "Si": [2.33, 2.49], "N": [3.02, 3.37, 3.37]}, "guest_Voronoi_volume_A3": 14.7, "largest_move_of_the_host_A": 0.31, "guest_Bader_charge_e": -0.92, "segregation_energy_eV": -0.76}}, {"form": "in place of Si, 1.1 Å from the plane", "such_places_per_nm2": 1.14, "r²SCAN": {"site_without_the_guest": {"neighbours": "1 N at a mean 1.81 Å and 3 Ni at a mean 2.42 Å", "Voronoi_volume_A3": 13.8}, "guest_off_that_site_A": 0.59, "guest_to_neighbours_A": {"Ni": [2.25, 2.25, 2.26], "Si": [2.59, 2.66, 2.83, 2.92], "N": [2.69, 3.06]}, "guest_Voronoi_volume_A3": 15.2, "largest_move_of_the_host_A": 0.33, "guest_Bader_charge_e": -0.58, "segregation_energy_eV": -0.63}}, {"form": "off its site, 2.0 Å from the plane, with one Si site (the roomiest) left empty 1.8 Å away", "such_places_per_nm2": 1.14, "r²SCAN": {"site_without_the_guest": {"neighbours": "4 Ni at a mean 2.34 Å and 5 Si at a mean 2.74 Å", "Voronoi_volume_A3": 15.1}, "guest_off_that_site_A": 1.79, "guest_to_neighbours_A": {"Ni": [2.2, 2.29, 2.29], "Si": [2.25, 2.7, 2.71], "N": [2.99, 3.12, 3.4]}, "guest_Voronoi_volume_A3": 15.3, "largest_move_of_the_host_A": 0.26, "guest_Bader_charge_e": -0.88, "segregation_energy_eV": -0.55}}], "lowest_form": {"segregation_energy_eV": {"r²SCAN": -1.27, "PBEsol": -1.09, "RPBE": -1.01}, "agreement": "The methods agree on the sign. In r²SCAN, PBEsol and RPBE the interface binds the guest. They span 0.26 eV, or 20% of the largest."}, "cohesion": {"method": "The cell is parted between its two materials by 13 Å of vacuum, with a dipole correction, and relaxed. The change in the work of separation is the guest's energy on the faces less that in its lowest form at the interface (Rice and Wang's measure), so a positive one strengthens it and a negative one embrittles it. This is ideal brittle parting, with no plasticity, and it matters only as far as the guest gathers there. r²SCAN relaxed 7 of the potential's forms on the faces. The two materials stay joined at the cell's second interface.", "lab_check": "This sort missed its lab check, of the sign of a guest's effect on adhesion. With the guest in the lowest form that counted on either face, r²SCAN (in some cases r²SCAN+rVV10) had the right sign in 12 of 13 cases where it lowers a measured adhesion, and in 6 of 11 where it raises one (3 of 11 before we found values on oxides' faces unsound, and stopped counting them). With the guest kept on the wire's face those were 9 of 13 and 9 of 11. Most of the measurements are loose, and a bare face can be far more reactive than a real one.", "doubts": ["Some of these results are doubtful; see the notes after them."], "with_the_guest_on_the_face_of_the_wire": {"form": "0.6 Å beyond the outermost plane of the face of NiSi2, with one Si site left empty 2.6 Å away", "r²SCAN": {"site_without_the_guest": {"neighbours": "3 Si at a mean 2.46 Å and 1 Ni at a mean 2.43 Å"}, "guest_off_that_site_A": 2.65, "guest_to_neighbours_A": {"Si": [2.15, 2.19]}, "largest_move_of_the_host_A": 0.27, "guest_Bader_charge_e": -1.29, "change_in_work_function_eV": -0.12, "segregation_energy_eV": -3.29}, "change_in_work_of_separation_eV_per_guest": {"r²SCAN": -2.03, "PBEsol": -1.8, "RPBE": -1.95}, "at_this_coverage": {"r²SCAN": {"J_m2": -0.37, "percent_of_the_clean_work": -14.2}}, "agreement": "The methods agree on the sign. In r²SCAN, PBEsol and RPBE it lowers the work of this parting, which may not be the easiest. They span 0.23 eV, or 11% of the largest."}, "with_the_guest_on_the_face_of_the_other_material": "No form there counted, so there's no value, though that parting may be the easier one.", "notes_on_the_results": {"doubts": ["The clean NiSi2 parts more easily within itself, so this isn't where the joint would break, and its own atoms may also gain by staying on the other face.", "So its faces are metastable, and the value of a guest that disturbs them is unsure by up to about 1.4 eV."]}}, "structure": {"about": "The lowest form at the interface, relaxed in r²SCAN, in Å, from the guest outwards. The interface is normal to z.", "cell": [[9.52, 3.298, 0.0], [-7.616, 6.596, 0.0], [-0.098, -0.269, 24.873]], "atoms": "S 0.00 0.00 0.00; Ni 1.74 1.26 -0.46; Ni 0.03 -2.21 -0.41; Ni -2.10 0.80 -0.42; Si -1.44 0.85 1.70; Si 1.93 -1.04 -1.09; Si -0.43 -1.95 1.71; Si -0.04 2.49 -1.06; Si -2.14 -1.37 -1.06; N -0.02 1.34 2.63; N -1.63 -0.79 2.47; N 0.95 -1.48 2.67; Si 1.80 1.12 -2.69; Si -0.08 -2.24 -2.67; Si -2.03 1.03 -2.66; Si 3.44 0.23 0.72; Ni -1.99 3.20 -0.34; Ti -0.15 -0.28 3.89; N 3.04 0.65 2.41; Si 1.84 3.47 0.63; Ni 1.84 -1.11 -3.43; Ni -0.12 2.21 -3.44; Si 1.88 -3.58 0.76; Si -0.11 -0.02 -4.12; N -2.61 1.97 2.55; Si -4.12 -0.18 0.68; Ni -2.02 -1.19 -3.46; Ni 3.59 -2.18 -0.18; Ti 1.70 1.85 3.51; Si 3.68 2.20 -1.00; N -0.95 -3.50 2.49; Si 0.01 -4.36 -1.03; Si -3.90 2.14 -0.97; Ti 2.63 -0.93 3.60; Si -2.50 3.58 1.70; N 1.96 3.52 2.40; Ti -1.10 2.50 3.90; Ti -3.10 0.26 3.78; N -0.95 4.18 2.52; Ti 0.76 -3.14 3.80; Ti -2.14 -2.46 3.85; Si 3.74 -2.25 -2.53; N -4.50 -0.28 2.43; N 1.43 0.24 4.94; Si -0.08 4.47 -2.63; N 4.01 -2.06 2.66; Si -3.94 -2.28 -2.58; N -1.48 0.81 5.04; N -0.53 -1.97 5.04; Ni 3.73 2.17 -3.43; Ni 5.43 0.97 -0.31; Si 3.72 -0.01 -4.21; Si 1.82 3.28 -4.19; Ni -0.08 -4.41 -3.50; Si 1.81 -3.31 -4.20; Ni -3.92 2.19 -3.44; Si -2.02 3.27 -4.20; Si -3.90 -0.02 -4.18; Si -2.01 -3.35 -4.23; Si 5.55 -1.17 -1.04; N 0.51 2.97 4.97; Ni -5.77 1.05 -0.41; Ti 4.60 1.33 3.53; Ti 0.80 4.59 3.74; N 2.32 -2.53 4.98; Si 1.83 -1.12 -5.74; Si -0.11 2.19 -5.75; N -3.40 -1.38 4.97; Si -2.01 -1.15 -5.75; Ti -4.09 2.94 3.77; N 3.31 2.42 4.84; Ti 0.16 1.34 6.23; Ni -0.10 -0.03 -6.44; Si -5.81 1.09 -2.64; N 5.96 0.15 2.55; Ti 1.05 -1.42 6.24; N 4.22 -0.28 4.93; Ti -1.78 -0.82 6.27; N -2.44 3.54 5.03; N -5.63 2.53 2.49; Ni 5.59 -1.14 -3.48; N -4.35 1.32 4.97; Ti 5.47 -1.36 3.84; Ti 2.97 0.79 6.13; Ti -5.91 0.75 3.56; Ti -2.73 1.88 6.26; Si 3.72 2.17 -5.75; Ti -0.82 -3.60 6.25; Si -0.09 -4.42 -5.78; Si -3.91 2.19 -5.75; Si 7.11 -0.87 1.61; Ti 2.03 3.51 6.20; Ti -0.81 4.09 6.23; N -0.19 -0.30 7.50; Ni 1.82 3.26 -6.53; Ni 3.73 -0.01 -6.57; Ni 1.81 -3.31 -6.55; Si 1.79 1.06 -7.28; Ti 3.91 -1.97 6.21; Ni -3.90 -0.01 -6.53; Si -0.10 -2.20 -7.29; Ni -2.01 3.28 -6.57; Si -1.98 1.07 -7.28; Ni -2.01 -3.35 -6.58; Ti -4.62 -0.30 6.21; Ni 7.60 -1.92 -0.36; N 1.74 1.88 7.48; N -1.16 2.43 7.45; N 2.65 -0.83 7.43; N -3.07 0.26 7.50; Si 5.61 -1.13 -5.77; N -2.08 -2.51 7.45; N 0.75 -3.08 7.50; Si 3.70 -2.22 -7.33; Ti 5.83 0.28 6.20; Si -0.09 4.35 -7.32; Si -3.89 -2.21 -7.32; Ti -5.62 2.41 6.25; N 7.13 -0.86 5.00; N 0.79 4.58 7.47; Si -0.09 -0.03 -8.80; Ti 1.45 0.27 8.73; N 4.59 1.38 7.45; Ti -1.52 0.82 8.74; N -7.18 1.83 4.97; Ti -0.51 -2.02 8.75; N -4.07 3.00 7.47; Ti 0.39 2.90 8.75; N 5.51 -1.40 7.38; Ti 2.29 -2.42 8.75; Si -5.80 1.08 -7.31; Ti -3.27 -1.41 8.76; N -5.91 0.78 7.53; Si 1.82 3.25 -8.87; Ti 4.34 -0.26 8.60; Si 3.73 -0.02 -8.89; Si 1.80 -3.31 -8.88; Si -3.88 -0.01 -8.87; Ti -2.51 3.61 8.62; Si -2.01 3.28 -8.89; Ti 3.35 2.40 8.78; Si -2.00 -3.35 -8.90; Ni 1.78 1.03 -9.59; Ni -0.12 -2.18 -9.59; Ni -1.95 1.07 -9.59; Ti -4.31 1.41 8.81; N 0.08 1.24 10.00; N 1.00 -1.31 10.00; N -1.67 -0.84 10.01; N 3.11 0.71 9.91; N -2.73 2.05 9.95; Ni 3.68 -2.21 -9.66; Ni -0.08 4.32 -9.65; N -0.93 4.00 9.79; Ni -3.87 -2.19 -9.64; N 1.99 3.45 9.85; N -0.97 -3.68 9.95; N 3.91 -1.82 9.78; Si 1.77 -1.14 -10.50; Si -0.06 2.14 -10.50; Si -1.99 -1.09 -10.50; N -4.55 -0.30 9.85; Si -0.19 -0.30 10.88; Si 3.69 2.12 -10.35; Ti 7.09 -0.98 8.61; Si -0.12 -4.38 -10.36; Si -3.84 2.17 -10.37; Ni -5.80 1.08 -9.65; N 5.95 0.20 9.78; Ti -7.25 1.86 8.81; N -5.65 2.52 9.85; Si -1.82 3.13 11.09; Si 3.60 -0.59 11.08; Si -2.36 -3.44 11.08; Si 5.62 -1.13 -10.38; Si 1.78 3.12 11.52; Si 1.80 0.98 -11.97; Si -1.92 1.09 -11.96; Si -0.16 -2.18 -11.97; Ni -0.12 1.86 12.07; Si 1.80 -3.72 11.52; Si -4.15 -0.33 11.52; Ni 1.65 -1.45 12.06; Ni -2.11 -1.33 12.06; Si -0.07 4.39 -12.05; Si 3.74 -2.27 -12.06; Ni 3.53 1.87 12.32; Ni -3.92 1.83 12.30; Ni -0.17 -4.61 12.30; Si 5.58 1.06 -12.05; Si -5.80 1.07 -12.00; Ni 5.52 -1.40 12.28"}, "notes_on_the_results": {"doubts": ["The clean interface is only metastable. "]}, "run_times": ["relaxations with the learned potential PET-MAD, which propose the guest's sites, 3 runs (96 to 192 atoms): 71 to 620 s each on 16 vCPUs (AMD EPYC).", "r²SCAN relaxation, 14 runs (96 to 192 atoms): 78 to 2,434 s each on 8 vCPUs (AMD EPYC, Intel Xeon).", "r²SCAN single point, with a search for lower electronic states, in the DFT code, 2 runs (96 atoms): 387 to 442 s each on 8 vCPUs (AMD EPYC).", "PBEsol stresses of the perfect crystal, for its lattice, in the DFT code (3 atoms): 6 s on 16 vCPUs (AMD EPYC).", "PBEsol single point, with a search for lower electronic states, in the DFT code, 2 runs (96 atoms): 169 to 231 s each on 8 vCPUs (AMD EPYC).", "RPBE stresses of the perfect crystal, for its lattice, in the DFT code (3 atoms): 6 s on 16 vCPUs (AMD EPYC).", "RPBE single point, with a search for lower electronic states, in the DFT code, 2 runs (96 atoms): 179 to 277 s each on 8 vCPUs (AMD EPYC).", "r²SCAN single point, with a search for lower electronic states, in the DFT code, 8 runs (192 atoms): 836 to 2,866 s each on 16 vCPUs (AMD EPYC, Intel Xeon).", "PBEsol single point, with a search for lower electronic states, in the DFT code, 3 runs (192 atoms): 26 to 43 s each on one H100.", "PBEsol single point, with a search for lower electronic states, in the DFT code, 2 runs (192 atoms): 480 to 879 s each on 16 vCPUs (AMD EPYC, Intel Xeon).", "RPBE single point, with a search for lower electronic states, in the DFT code, 3 runs (192 atoms): 27 to 37 s each on one H100.", "RPBE single point, with a search for lower electronic states, in the DFT code, 2 runs (192 atoms): 628 to 935 s each on 16 vCPUs (AMD EPYC).", "r²SCAN relaxation (192 atoms): 388 s on 16 vCPUs (AMD EPYC).", "r²SCAN relaxation, 8 runs (192 atoms): 16 to 22 s each on one H100.", "r²SCAN single point, with a search for lower electronic states, in the DFT code, 2 runs (192 atoms): 74 to 78 s each on one H100."]}